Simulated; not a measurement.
{"title": "Co-reactant's ligand exchange, on α-cristobalite SiO₂(101) with 4.9 single silanols per nm²: first MnCp₂ binds at O–H and loses Cp as CpH; and in this step H₂O replaces the grafted group's Cp with OH, releasing CpH, helped by one H₂O from the gas, which passes the proton on", "sort": "co-reactant's ligand exchange", "process": "Steps of this sort occur in a co-reactant's half-cycle of atomic layer deposition. These molecules and this surface are one of many combinations that were calculated for comparison, and need not be a working process.", "equation": "O–Mn(C₅H₅)* + H₂O + H₂O → O–Mn(OH)* + CpH + H₂O", "notation": "A star marks what is bound to the surface. The atoms before a grafted atom count the surface's hydrogens that its ligands have taken, and it may be bonded to more. Cp is cyclopentadienyl. Energies from the gas include the helping molecule's own adsorption.", "surface": "α-cristobalite SiO₂(101) with 4.9 single silanols per nm², carrying the product of O–H* + MnCp₂ → O–Mn(C₅H₅)* + CpH. As first prepared, its Mn atom was bonded to one O and one OH of the face's own", "molecules": ["MnCp₂, bis(cyclopentadienyl)manganese", "H₂O, water", "CpH, cyclopentadiene"], "series": [{"series": "on α-cristobalite SiO₂(101) with 4.9 single silanols per nm²: first M(C₅H₅)₂ binds at O–H and loses Cp as CpH; and in this step H₂O replaces the grafted group's Cp with OH, releasing CpH, helped by one H₂O from the gas, which passes the proton on", "what_changes": "the central atom M", "here": "Mn"}, {"series": "on α-cristobalite SiO₂(101) with 4.9 single silanols per nm²: first MnL₂ binds at O–H and loses L as HL; and in this step H₂O replaces the grafted group's L with OH, releasing HL, helped by one H₂O from the gas, which passes the proton on", "what_changes": "the ligand L", "here": "Cp"}, {"series": "on α-cristobalite SiO₂(101) with 4.9 single silanols per nm²: first MnCp₂ binds at O–H and loses Cp as CpH; and in this step H₂O replaces the grafted group's Cp with OH, releasing CpH, with or without a helper, whose own adsorption counts in energies from the gas", "what_changes": "the helping molecule", "here": "one H₂O from the gas, which passes the proton on"}], "method": {"slab": "The slab was cut from the bulk crystal, with two sheets of tetrahedra. Its lowest layers are held at the bulk's places, and their cut bonds are capped with H. Its top was annealed with the learned potential PET-MAD-S 1.6, and r²SCAN+rVV10 then chose among several forms. The cell has r²SCAN+rVV10's own lattice constants. For this record DFT relaxed all but the 40 held atoms of the slab's 122 (MnSi₃₂C₅H₂₀O₆₄), in a periodic cell of 12.86 by 12.86 Å at 99° (1.63 nm²) that is 27.5 Å high.", "dft": "Plane-wave PAW DFT in our DFT code, with a cutoff of 540 eV (around which the plane waves fade out), the Γ point alone, Gaussian smearing of 0.01 eV and a dipole correction. Each gas is one molecule in a box, at the same cutoff. Structures were converged on r²SCAN+rVV10's own forces, to 0.03 eV/Å unless a doubt says otherwise, by our optimiser, in which a learned potential only chooses the next point. Each energy is then a single point with a search for lower electronic states, magnetic ones included. The values in HSE06-D3(BJ), rev-vdW-DF2, RPBE and ωB97M-V are such single points on r²SCAN+rVV10's structures, and not those methods' own minima or saddles. RPBE has no dispersion term, so can put a state that dispersion binds, as it does a large adsorbed molecule, far too high. The values on a finer k-mesh are single points on the same structures. VASP 6.6.1 repeated r²SCAN+rVV10's single points, with its own PAW datasets and a cutoff of 600 eV.", "search": "Paths were searched with the potential PET-MAD (PET-MAD-S 1.6, learned from r²SCAN without spin), with D3(BJ) added. From 2 choices of reacting atoms it relaxed 224 poses with the bonds half made, tried to climb from 33 of them to saddles, and drove the bonds from 20 other starts, and found 50 paths, repeats included. A second learned potential made 179 further searches for saddles and relaxed 200 poses of the adsorbed gas. The path that is given began as the second potential's proposal. 6 of the lowest paths were then tried in DFT. The record gives one that runs downhill from the gas if there is one, and otherwise the lowest, preferring those without side reactions. Each saddle has a negative curvature in DFT, and was followed down on both sides. A lower path, or another reaction altogether, may exist. Any barrier between the gas and the path's start wasn't searched for in DFT.", "zero_point_terms": "They are harmonic, from the vibrations of 17 atoms at and around the reacting bonds, with all the others held. Each is for r²SCAN+rVV10's own states, and needn't suit a method whose value is between others."}, "known_errors": ["This sort of step missed our check against measurements. Against 4 measured apparent activation energies, of silanes with silica's OH and of water with Al–CH₃, with zero-point terms added, r²SCAN+rVV10 was off by 0.27 eV on average (31% of their mean size), and too low in 2. On the same structures the error was 0.26 eV (30%) in HSE06-D3(BJ), 0.28 eV (33%) in rev-vdW-DF2, 0.48 eV (56%) in RPBE. Of 5 differences over 0.3 eV between those cases, r²SCAN+rVV10 had the right sign in 3, and was off by 0.45 eV (55%) on average. One reference was measured in supercritical CO₂, and one is our slope through two measured rates. No barrier of a metal precursor, or on a nitride, was checked. As a rough test of energies, one molecule's ligand exchanges in r²SCAN+rVV10 released this share of a whole cycle's measured heat, which includes the film's condensation: 72% for Al₂O₃.", "In 97 random steps of this kind, searched with one potential, a second search with twice the tries found a path more than 0.1 eV lower, or one with no barrier, in 16, where barriers averaged 0.9 eV. Three slower ones hadn't ended, and neither search can find a mechanism that wasn't among its routes.", "On our structures, mostly of non-metals, VASP's single points repeated 133 of r²SCAN+rVV10's barriers to 0.008 eV on average (1% of their mean size), and 159 reaction energies to 0.012 eV (1%). A finer k-mesh moved such values by under 0.01 eV on average (under 1%), and by 0.17 eV at most.", "Energies are electronic ones, extrapolated to no smearing, with no zero-point, thermal or entropy terms and no spin–orbit coupling. They hold for this slab and coverage, and the slab's size wasn't varied for this case."], "doubts": ["Some of these results are doubtful; see the notes after them."], "reacting_bonds": {"site_and_mechanism": "at the grafted Mn, with H₂O passing the proton on", "bonds_to_form": ["H124–O126", "H127–C113", "Mn112–O123"], "bonds_to_break": ["O126–H127", "O123–H124"], "bonds_free_to_break_or_stay": ["Mn112–C113", "Mn112–C114", "Mn112–C115", "Mn112–C116", "Mn112–C117"]}, "outcome": "One saddle was found on the path. The path's largest rise is from the adsorbed complex to the products apart.", "values": [{"quantity": "barrier", "definition": "The energy of the saddle less that of the adsorbed complex. The path itself starts 0.71 eV above the latter, and no barrier between those two was calculated.", "eV": {"r²SCAN+rVV10": 1.28, "HSE06-D3(BJ)": 1.37, "rev-vdW-DF2": 1.13, "RPBE": 0.9, "ωB97M-V": 1.6, "r²SCAN+rVV10 on a finer k-mesh": 1.28}, "agreement": "The slab's 4 methods with dispersion span 0.47 eV, or 37% of r²SCAN+rVV10's value.", "zero_point_term_to_add_eV": {"r²SCAN+rVV10": -0.16}}, {"quantity": "saddle's energy from the gas", "definition": "The energy of the saddle less that of the reactants apart. It's negative where the saddle lies below the gas's level.", "eV": {"r²SCAN+rVV10": -0.5, "HSE06-D3(BJ)": -0.3, "rev-vdW-DF2": -0.43, "RPBE": 0.13, "ωB97M-V": -0.07, "r²SCAN+rVV10 on a finer k-mesh": -0.5}, "agreement": "The slab's 4 methods with dispersion agree on the sign, and span 0.43 eV, or 86% of r²SCAN+rVV10's value. RPBE, without dispersion, has the opposite sign to r²SCAN+rVV10.", "zero_point_term_to_add_eV": {"r²SCAN+rVV10": 0.03}}, {"quantity": "reverse barrier", "definition": "The energy of the saddle less that of the path's end.", "eV": {"r²SCAN+rVV10": 0.59, "HSE06-D3(BJ)": 0.63, "rev-vdW-DF2": 0.61, "RPBE": 0.66, "ωB97M-V": 0.88, "r²SCAN+rVV10 on a finer k-mesh": 0.59}, "agreement": "The slab's 4 methods with dispersion span 0.29 eV, or 49% of r²SCAN+rVV10's value.", "zero_point_term_to_add_eV": {"r²SCAN+rVV10": -0.14}}, {"quantity": "largest rise", "definition": "Each method's own largest rise from one state to a later one, between the reactants and the products, among the states that it calculated. In r²SCAN+rVV10 it's from the adsorbed complex to the products apart.", "eV": {"r²SCAN+rVV10": 1.92, "HSE06-D3(BJ)": 1.87, "rev-vdW-DF2": 1.63, "RPBE": 0.9, "ωB97M-V": 1.88, "r²SCAN+rVV10 on a finer k-mesh": 1.92}, "agreement": "The slab's 4 methods with dispersion span 0.29 eV, or 15% of r²SCAN+rVV10's value.", "zero_point_term_to_add_eV": {"r²SCAN+rVV10": -0.16}}, {"quantity": "adsorption energy", "definition": "The energy of the adsorbed complex less that of the reactants apart. It's negative where the gas binds, before it reacts. Only places near the reacting sites were searched.", "eV": {"r²SCAN+rVV10": -1.78, "HSE06-D3(BJ)": -1.67, "rev-vdW-DF2": -1.56, "RPBE": -0.77, "ωB97M-V": -1.67, "r²SCAN+rVV10 on a finer k-mesh": -1.78}, "agreement": "The slab's 4 methods with dispersion agree on the sign, and span 0.22 eV, or 12% of r²SCAN+rVV10's value. RPBE, without dispersion, has the same sign as r²SCAN+rVV10.", "zero_point_term_to_add_eV": {"r²SCAN+rVV10": 0.19}}, {"quantity": "reaction energy", "definition": "The energy of the products apart less that of the reactants apart. It's negative where the step releases energy. The surface after was relaxed from this path's end, and may not be in its lowest form.", "eV": {"r²SCAN+rVV10": 0.14, "HSE06-D3(BJ)": 0.2, "rev-vdW-DF2": 0.07, "RPBE": -0.08, "ωB97M-V": 0.2, "r²SCAN+rVV10 on a finer k-mesh": 0.14}, "agreement": "The slab's 4 methods with dispersion agree on the sign, and span 0.13 eV, or 93% of r²SCAN+rVV10's value. RPBE, without dispersion, has the opposite sign to r²SCAN+rVV10.", "zero_point_term_to_add_eV": {"r²SCAN+rVV10": 0.03}}, {"quantity": "reaction energy to the lowest product found", "definition": "The same equation's energy, to the lowest product found, which DFT relaxed from a like state that this or another case had reached on the same face. This case's series take this value. In it Mn112 is bonded to O98, O123 and O105; O123 is bonded to H125 and Mn112.", "eV": {"r²SCAN+rVV10": 0.01, "HSE06-D3(BJ)": 0.08, "rev-vdW-DF2": -0.05, "RPBE": -0.2, "ωB97M-V": 0.09, "r²SCAN+rVV10 on a finer k-mesh": 0.01}, "agreement": "The slab's 4 methods with dispersion disagree on the sign, and span 0.14 eV."}, {"quantity": "reaction energy before anything leaves", "definition": "The energy of the path's end less that of the reactants apart.", "eV": {"r²SCAN+rVV10": -1.1, "HSE06-D3(BJ)": -0.93, "rev-vdW-DF2": -1.03, "RPBE": -0.52, "ωB97M-V": -0.95, "r²SCAN+rVV10 on a finer k-mesh": -1.1, "r²SCAN+rVV10 in VASP": -1.1}, "agreement": "The slab's 4 methods with dispersion agree on the sign, and span 0.17 eV, or 15% of r²SCAN+rVV10's value. RPBE, without dispersion, has the same sign as r²SCAN+rVV10.", "zero_point_term_to_add_eV": {"r²SCAN+rVV10": 0.16}}, {"quantity": "desorption energy of what leaves", "definition": "The energy of the products apart less that of the path's end. It includes the surface's relaxation afterwards, and no barrier to it was searched for.", "eV": {"r²SCAN+rVV10": 1.23, "HSE06-D3(BJ)": 1.13, "rev-vdW-DF2": 1.1, "RPBE": 0.45, "ωB97M-V": 1.15, "r²SCAN+rVV10 on a finer k-mesh": 1.23}, "agreement": "The slab's 4 methods with dispersion agree on the sign, and span 0.13 eV, or 11% of r²SCAN+rVV10's value. RPBE, without dispersion, has the same sign as r²SCAN+rVV10.", "zero_point_term_to_add_eV": {"r²SCAN+rVV10": -0.13}}], "rate_constants": {"about": "log₁₀ of rates in s⁻¹ over one saddle at one site, by harmonic transition-state theory. Each takes its method's energies, and r²SCAN+rVV10's quantum vibrations of the atoms that the zero-point terms cover, with those under 50 cm⁻¹ raised to that. The spread is that of the methods with dispersion. It isn't the whole error, since tunnelling, other paths, anharmonic motion and the other atoms' entropy are left out. None is given where a barrier is too low for the theory, or from a molecule that the method binds by under 3kT. They haven't been checked against measurements, and aren't rates of growth or etching.", "tables": [{"of": "From the adsorbed complex over the saddle. The molecule can desorb instead, so this doesn't rank gases by how readily they react. The products lie above this saddle, so the whole step can be far slower.", "rates": [{"celsius": 100, "log10_per_second": {"r²SCAN+rVV10": -2.5, "HSE06-D3(BJ)": -3.7, "rev-vdW-DF2": -0.5, "RPBE": 2.6, "ωB97M-V": -6.9}, "spread_in_decades": 6.4}, {"celsius": 200, "log10_per_second": {"r²SCAN+rVV10": 0.7, "HSE06-D3(BJ)": -0.3, "rev-vdW-DF2": 2.3, "RPBE": 4.7, "ωB97M-V": -2.8}, "spread_in_decades": 5.1}, {"celsius": 300, "log10_per_second": {"r²SCAN+rVV10": 2.7, "HSE06-D3(BJ)": 2.0, "rev-vdW-DF2": 4.0, "RPBE": 6.1, "ωB97M-V": -0.1}, "spread_in_decades": 4.1}, {"celsius": 400, "log10_per_second": {"r²SCAN+rVV10": 4.2, "HSE06-D3(BJ)": 3.5, "rev-vdW-DF2": 5.3, "RPBE": 7.0, "ωB97M-V": 1.8}, "spread_in_decades": 3.5}]}, {"of": "Backwards from the path's end over the saddle. The molecule can desorb instead, so this doesn't rank gases by how readily they react.", "rates": [{"celsius": 100, "log10_per_second": {"r²SCAN+rVV10": 5.5, "HSE06-D3(BJ)": 5.0, "rev-vdW-DF2": 5.3, "RPBE": 4.6, "ωB97M-V": 1.6}, "spread_in_decades": 3.9}, {"celsius": 200, "log10_per_second": {"r²SCAN+rVV10": 6.7, "HSE06-D3(BJ)": 6.3, "rev-vdW-DF2": 6.6, "RPBE": 6.0, "ωB97M-V": 3.6}, "spread_in_decades": 3.1}, {"celsius": 300, "log10_per_second": {"r²SCAN+rVV10": 7.5, "HSE06-D3(BJ)": 7.2, "rev-vdW-DF2": 7.4, "RPBE": 6.9, "ωB97M-V": 4.9}, "spread_in_decades": 2.6}, {"celsius": 400, "log10_per_second": {"r²SCAN+rVV10": 8.0, "HSE06-D3(BJ)": 7.8, "rev-vdW-DF2": 7.9, "RPBE": 7.5, "ωB97M-V": 5.9}, "spread_in_decades": 2.1}]}]}, "notes": ["The path was built on another form of the surface, to which the potential relaxed it. In DFT that lies 0.06 eV above the prepared one, whose place it takes as the reference.", "The search met a form of the surface 0.06 eV below the one that it began from, and energies count from the lower. A state that doesn't share that form may be too high by about as much.", "VASP ended with another total moment in the saddle, the adsorbed complex and the surface after the step, so its values from there aren't repeats of the same electronic state, and are left out."], "states": {"about": "All of these are r²SCAN+rVV10's, unless a key names another method. An atom's number is its place in the cell, and a bonded neighbour is any atom within about 1.3 times the sum of the covalent radii, which at a saddle can be a mere contact. Energies count from the surface before the step, with any arriving gas far away. An imaginary wavenumber is from DFT's curvature along a direction that the optimiser's model gave, so its size is a lower limit. Stiff vibrations are the harmonic ones above 1300 cm⁻¹, of the atoms around the reacting bonds alone. Atoms' moments are Hirshfeld's. A slab's gap and edges are those of the whole thin slab at its k-points, surface states and underside included, so they aren't the material's own. Where a molecule has no bound empty level, its LUMO is a state of its box. The dipole is the whole cell's, and is positive where its positive end is on top.", "in_order": [{"state": "the surface before the step", "is": "a minimum", "lengths_Å": {"Mn112–C113": 2.32, "Mn112–C114": 2.37, "Mn112–C115": 2.41, "Mn112–C116": 2.37, "Mn112–C117": 2.32}, "bonded_neighbours_Å": {"Mn112": "O98 1.93, O104 2.32, C113 2.32, C117 2.32, C116 2.37, C114 2.37, C115 2.41", "C113": "H118 1.08, C117 1.42, C114 1.42, Mn112 2.32", "C114": "H119 1.08, C115 1.41, C113 1.42, Mn112 2.37", "C115": "H120 1.08, C114 1.41, C116 1.42, Mn112 2.41", "C116": "H121 1.08, C115 1.42, C117 1.42, Mn112 2.37", "C117": "H122 1.08, C113 1.42, C116 1.42, Mn112 2.32"}, "bader_charges_e": {"Mn112": 1.38, "C113": -0.18, "C114": -0.15, "C115": -0.13, "C116": -0.15, "C117": -0.17}, "moments_muB": {"cell": 5.0, "Mn112": 4.52}, "gap_eV": {"r²SCAN+rVV10": 2.45, "HSE06-D3(BJ)": 3.84}, "band_edges_from_the_vacuum_eV": {"r²SCAN+rVV10": {"highest_filled": -4.72, "lowest_empty": -2.27}, "HSE06-D3(BJ)": {"highest_filled": -5.48, "lowest_empty": -1.64}}, "dipole_e_Å": 0.0}, {"state": "the first arriving gas", "is": "a molecule of H₂O", "lengths_Å": {"O123–H124": 0.96}, "stiff_vibrations_per_cm": [1642, 3811, 3913], "bonded_neighbours_Å": {"O123": "H124 0.96, H125 0.96", "H124": "O123 0.96"}, "bader_charges_e": {"O123": -1.13, "H124": 0.57}, "homo_lumo_gap_eV": {"r²SCAN+rVV10": 7.22, "HSE06-D3(BJ)": 7.97}}, {"state": "the second arriving gas", "is": "a molecule of H₂O", "lengths_Å": {"O126–H127": 0.96}, "stiff_vibrations_per_cm": [1642, 3811, 3913], "bonded_neighbours_Å": {"O126": "H127 0.96, H128 0.96", "H127": "O126 0.96"}, "bader_charges_e": {"O126": -1.13, "H127": 0.57}, "homo_lumo_gap_eV": {"r²SCAN+rVV10": 7.22, "HSE06-D3(BJ)": 7.97}}, {"state": "the adsorbed complex", "is": "a minimum off the path, the lowest that was found with the gas whole, which may lie at another site", "energy_eV": -1.78, "lengths_Å": {"H124–O126": 3.14, "O126–H127": 1.01, "O123–H124": 0.99, "O123–Mn112": 2.17, "H127–O98": 1.6}, "bonded_neighbours_Å": {"O98": "Si74 1.59, Mn112 2.01", "Mn112": "O98 2.01, O123 2.17, O104 2.28, C116 2.37, C117 2.38, C113 2.44, C115 2.44", "O123": "H125 0.96, H124 0.99, Mn112 2.17", "H124": "O123 0.99", "O126": "H128 0.96, H127 1.01", "H127": "O126 1.01"}, "bader_charges_e": {"O98": -1.58, "Mn112": 1.44, "O123": -1.24, "H124": 0.65, "O126": -1.24, "H127": 0.65, "sum over the atoms from the gas": 0.01}, "moments_muB": {"cell": 5.0, "Mn112": 4.49}, "gap_eV": {"r²SCAN+rVV10": 2.76, "HSE06-D3(BJ)": 3.76}, "dipole_e_Å": 0.16}, {"state": "the path's start", "is": "a minimum", "energy_eV": -1.06, "lengths_Å": {"H124–O126": 1.69, "H127–C113": 2.8, "Mn112–O123": 2.28, "O126–H127": 0.96, "O123–H124": 0.99, "Mn112–C113": 2.44, "Mn112–C114": 2.45, "Mn112–C115": 2.43, "Mn112–C116": 2.39, "Mn112–C117": 2.4}}, {"state": "the saddle", "is": "a saddle", "energy_eV": -0.5, "lengths_Å": {"H124–O126": 1.11, "H127–C113": 1.39, "Mn112–O123": 2.04, "O126–H127": 1.25, "O123–H124": 1.33, "Mn112–C113": 3.3, "Mn112–C114": 3.04, "Mn112–C115": 2.4, "Mn112–C116": 2.31, "Mn112–C117": 2.92}, "angles_deg": {"H127–O126–H124": 100, "O123–H124–O126": 171, "O126–H127–C113": 180, "Mn112–C113–H127": 73, "H124–O123–Mn112": 110, "C113–Mn112–O123": 86, "C114–Mn112–O123": 95, "C115–Mn112–O123": 121, "C116–Mn112–O123": 127, "C117–Mn112–O123": 100}, "imaginary_wavenumber_per_cm": 1087, "bonded_neighbours_Å": {"Mn112": "O98 1.92, O123 2.04, O104 2.26, C116 2.31, C115 2.40", "C113": "H118 1.09, H127 1.39, C117 1.44, C114 1.44", "C114": "H119 1.08, C115 1.38, C113 1.44", "C115": "H120 1.08, C114 1.38, C116 1.45, Mn112 2.40", "C116": "H121 1.09, C117 1.39, C115 1.45, Mn112 2.31", "C117": "H122 1.08, C116 1.39, C113 1.44", "O123": "H125 0.96, Mn112 2.04", "H124": "O126 1.11", "O126": "H128 0.96, H124 1.11, H127 1.25", "H127": "O126 1.25, C113 1.39"}, "bader_charges_e": {"Mn112": 1.47, "C113": -0.2, "C114": -0.07, "C115": -0.16, "C116": -0.21, "C117": -0.07, "O123": -1.26, "H124": 0.65, "O126": -1.16, "H127": 0.46}, "moments_muB": {"cell": 5.0, "Mn112": 4.51, "O98": 0.11}, "gap_eV": {"r²SCAN+rVV10": 3.5, "HSE06-D3(BJ)": 4.73}, "dipole_e_Å": 0.45}, {"state": "the path's end", "is": "a minimum", "energy_eV": -1.1, "lengths_Å": {"H124–O126": 0.98, "H127–C113": 1.09, "Mn112–O123": 1.95, "O126–H127": 2.43, "O123–H124": 1.79, "Mn112–C113": 3.04, "Mn112–C114": 3.06, "Mn112–C115": 2.69, "Mn112–C116": 2.33, "Mn112–C117": 2.5}, "bonded_neighbours_Å": {"Mn112": "O98 1.90, O123 1.95, O104 2.27, C116 2.33", "C113": "H127 1.09, H118 1.10, C114 1.49, C117 1.50", "C114": "H119 1.08, C115 1.35, C113 1.49", "C115": "H120 1.08, C114 1.35, C116 1.47", "C116": "H121 1.08, C117 1.37, C115 1.47, Mn112 2.33", "C117": "H122 1.08, C116 1.37, C113 1.50", "O123": "H125 0.96, Mn112 1.95", "H124": "O126 0.98", "O126": "H128 0.96, H124 0.98", "H127": "C113 1.09"}, "bader_charges_e": {"Mn112": 1.5, "C113": 0.0, "C114": -0.04, "C115": -0.06, "C116": -0.16, "C117": -0.12, "O123": -1.26, "H124": 0.61, "O126": -1.21, "H127": 0.09}, "moments_muB": {"cell": 5.0, "Mn112": 4.45, "O98": 0.12}, "gap_eV": {"r²SCAN+rVV10": 2.68, "HSE06-D3(BJ)": 4.04}, "dipole_e_Å": 0.35}, {"state": "the surface after the step", "is": "a minimum", "lengths_Å": {"Mn112–O123": 1.88}, "stiff_vibrations_per_cm": [3886], "bonded_neighbours_Å": {"Mn112": "O98 1.87, O123 1.88, O104 2.31", "O123": "H125 0.96, Mn112 1.88"}, "bader_charges_e": {"Mn112": 1.48, "O123": -1.27}, "moments_muB": {"cell": 5.0, "Mn112": 4.62}, "gap_eV": {"r²SCAN+rVV10": 3.57, "HSE06-D3(BJ)": 5.14}, "band_edges_from_the_vacuum_eV": {"r²SCAN+rVV10": {"highest_filled": -5.8, "lowest_empty": -2.23}, "HSE06-D3(BJ)": {"highest_filled": -6.87, "lowest_empty": -1.74}}, "dipole_e_Å": 0.0}, {"state": "the first leaving gas", "is": "a molecule of C₅H₆", "lengths_Å": {"H127–C113": 1.1}, "bonded_neighbours_Å": {"C113": "H127 1.10, H118 1.10, C117 1.49, C114 1.50", "C114": "H119 1.08, C115 1.35, C113 1.50", "C115": "H120 1.08, C114 1.35, C116 1.46", "C116": "H121 1.08, C117 1.35, C115 1.46", "C117": "H122 1.08, C116 1.35, C113 1.49", "H127": "C113 1.10"}, "bader_charges_e": {"C113": 0.02, "C114": -0.05, "C115": -0.04, "C116": -0.04, "C117": -0.05, "H127": 0.03}, "homo_lumo_gap_eV": {"r²SCAN+rVV10": 4.15, "HSE06-D3(BJ)": 5.0}}, {"state": "the second leaving gas", "is": "a molecule of H₂O", "lengths_Å": {"H124–O126": 0.96}, "stiff_vibrations_per_cm": [1642, 3812, 3914], "bonded_neighbours_Å": {"H124": "O126 0.96", "O126": "H128 0.96, H124 0.96"}, "bader_charges_e": {"H124": 0.57, "O126": -1.14}, "homo_lumo_gap_eV": {"r²SCAN+rVV10": 7.22, "HSE06-D3(BJ)": 7.97}}]}, "structures": {"about": "Positions in Å of the reacting groups and the atoms that hold them, with the vacuum along +z. The slab is periodic in its plane, so two bonded atoms may be printed a cell apart. The minima and saddles are r²SCAN+rVV10's.", "the path's start": "O98 1.40 11.33 13.84; O104 4.75 11.63 14.18; Mn112 2.71 11.18 15.25; C113 3.54 10.82 17.51; C114 2.13 10.67 17.58; C115 1.77 9.55 16.80; C116 2.94 9.01 16.23; C117 4.04 9.79 16.68; H118 4.15 11.56 18.02; H119 1.44 11.28 18.14; H120 0.76 9.20 16.63; H121 3.00 8.15 15.58; H122 5.08 9.59 16.46; O123 2.87 13.43 15.57; H124 2.85 13.70 16.52; H125 3.70 13.75 15.21; O126 2.73 14.02 18.18; H127 2.51 13.18 18.60; H128 2.05 14.64 18.46", "the saddle": "O98 1.38 11.28 13.86; O104 4.74 11.56 14.14; Mn112 2.73 11.67 15.16; C113 3.23 11.31 18.41; C114 1.88 10.99 18.01; C115 1.93 10.19 16.88; C116 3.32 9.94 16.57; C117 4.10 10.61 17.51; H118 3.50 11.49 19.45; H119 0.98 11.34 18.49; H120 1.09 9.78 16.35; H121 3.69 9.25 15.81; H122 5.18 10.60 17.56; O123 2.94 13.67 15.50; H124 3.21 13.88 16.79; H125 3.65 14.08 14.99; O126 3.46 13.88 17.86; H127 3.35 12.67 18.12; H128 2.75 14.34 18.33", "the path's end": "O98 1.36 11.26 13.86; O104 4.74 11.52 14.13; Mn112 2.71 11.71 15.13; C113 2.95 11.08 18.09; C114 1.55 10.66 17.76; C115 1.56 9.84 16.68; C116 2.95 9.67 16.23; C117 3.77 10.44 17.01; H118 3.25 10.66 19.06; H119 0.69 11.02 18.29; H120 0.71 9.39 16.20; H121 3.26 9.00 15.43; H122 4.84 10.48 16.95; O123 2.66 13.59 15.66; H124 1.75 13.85 17.18; H125 3.48 14.09 15.71; O126 1.31 13.85 18.05; H127 3.06 12.16 18.20; H128 0.79 14.65 18.06"}, "notes_on_the_results": {"doubts": ["The path's start lies 0.71 eV above the adsorbed complex. No path up to it was converged, so a higher saddle may lie there. Or a much easier way may start from that complex."]}, "run_times": ["search for the lowest product with the learned potential PET-MAD and D3(BJ), 2 runs (128 to 133 atoms): 555 to 620 s each on 16 vCPUs (AMD EPYC).", "first guesses at the step's saddles with the learned potential PET-MAD and D3(BJ), 2 runs (128 to 133 atoms): 484 to 605 s each on 16 vCPUs (AMD EPYC).", "relaxations with a learned potential, and not DFT, 3 runs (114 to 128 atoms): 19 to 41 s each on one shared H100.", "checks of the proposed structures with the learned potential PET-MAD and D3(BJ), 3 runs (128 to 133 atoms): 96 to 447 s each on 8 vCPUs (AMD EPYC, Intel Xeon).", "r²SCAN+rVV10 relaxation in our DFT code, with the learned potential PET-MAD choosing the steps, 25 runs (112 to 128 atoms): 32 to 2,471 s each on 16 vCPUs (AMD EPYC, Intel Xeon).", "r²SCAN+rVV10 single point in our DFT code, with a search for lower electronic states, 30 runs (112 to 128 atoms): 43 to 531 s each on 16 vCPUs (AMD EPYC, AMD EPYC 9755, Intel Xeon, Intel Xeon 6975P-C).", "r²SCAN+rVV10 relaxation of a molecule in our DFT code, with the learned potential PET-MAD choosing the steps (21 atoms): 419 s on 16 vCPUs (AMD EPYC).", "r²SCAN+rVV10 single point of a molecule in our DFT code, with a search for lower electronic states (21 atoms): 56 s on 16 vCPUs (AMD EPYC).", "search for the step's paths with the learned potential PET-MAD and D3(BJ) (128 atoms): 5,864 s on 16 vCPUs (AMD EPYC).", "searches for saddles and their ends with a learned potential, and not DFT, 3 runs (128 atoms): 16 to 116 s each on one shared H100.", "r²SCAN+rVV10 relaxation of a molecule in our DFT code, with the learned potential PET-MAD choosing the steps, 4 runs (3 to 11 atoms): 12 to 58 s each on 8 vCPUs (AMD EPYC, Intel Xeon).", "r²SCAN+rVV10 single point of a molecule in our DFT code, with a search for lower electronic states, 7 runs (3 to 11 atoms): 15 to 86 s each on 8 vCPUs (AMD EPYC, Intel Xeon).", "r²SCAN+rVV10 search for saddles and their ends in our DFT code, with the learned potential PET-MAD choosing the steps (128 atoms): 12,597 s on 16 vCPUs (Intel Xeon).", "rev-vdW-DF2 single point in our DFT code, with a search for lower electronic states, 2 runs (114 to 122 atoms): 91 to 140 s each on 16 vCPUs (Intel Xeon, Intel Xeon Platinum 8488C).", "RPBE single point in our DFT code, with a search for lower electronic states, 2 runs (114 to 122 atoms): 97 to 281 s each on 16 vCPUs (Intel Xeon).", "HSE06-D3(BJ) single point in our DFT code, with a search for lower electronic states, 2 runs (114 to 122 atoms): 18 to 24 s each on one H100.", "ωB97M-V single point in our DFT code, with a search for lower electronic states, 2 runs (114 to 122 atoms): 48 to 50 s each on one H100.", "rev-vdW-DF2 single point of a molecule in our DFT code, with a search for lower electronic states, 3 runs (3 to 11 atoms): 11 to 60 s each on 8 vCPUs (AMD EPYC, Intel Xeon).", "RPBE single point of a molecule in our DFT code, with a search for lower electronic states, 3 runs (3 to 11 atoms): 6 to 17 s each on 8 vCPUs (AMD EPYC, Intel Xeon).", "HSE06-D3(BJ) single point of a molecule in our DFT code, with a search for lower electronic states, 3 runs (3 to 11 atoms): 12 to 33 s each on 8 vCPUs (AMD EPYC, AMD EPYC 9755).", "ωB97M-V single point of a molecule in our DFT code, with a search for lower electronic states, 3 runs (3 to 11 atoms): 34 to 132 s each on 8 vCPUs (AMD EPYC, Intel Xeon).", "rev-vdW-DF2 single points on 4 structures in our DFT code, with a search for lower electronic states (128 atoms): 878 s on 16 vCPUs (Intel Xeon).", "RPBE single points on 4 structures in our DFT code, with a search for lower electronic states (128 atoms): 241 s on 16 vCPUs (AMD EPYC).", "HSE06-D3(BJ) single points on 4 structures in our DFT code, with a search for lower electronic states (128 atoms): 84 s on one H100.", "ωB97M-V single points on 4 structures in our DFT code, with a search for lower electronic states (128 atoms): 163 s on one H100.", "r²SCAN+rVV10 single points on 4 structures in our DFT code, with a search for lower electronic states (128 atoms): 770 s on 16 vCPUs (AMD EPYC).", "r²SCAN+rVV10 force constants by finite differences in our DFT code, 5 runs (114 to 128 atoms): 428 to 3,180 s each on 16 vCPUs (AMD EPYC, AMD EPYC 9755, Intel Xeon).", "r²SCAN+rVV10 force constants by finite differences in our DFT code, 3 runs (3 to 11 atoms): 35 to 178 s each on 8 vCPUs (AMD EPYC, Intel Xeon)."]}